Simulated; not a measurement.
{"formula": "Cd8Te7Se", "space_group": "F-43m", "property": "point defect", "of": {"defect": "F on Se's site"}, "method": {"name": "r²SCAN+rVV10 supercell at one k-point, searched from several starting structures in PBEsol, corrected for its size, and set against HSE06's band edges, with the energies of the states that are stable or nearly so from a larger supercell of 128 atoms", "program": "VASP 6.6.1, with our DFT code for the band edges and the permittivity, and pydefect 0.10.1 for the correction", "known_error": "Twenty donors' levels were 0.15 eV from measured ones on average, but the seven deeper than 0.1 eV were 0.4 off and the worst 1.4; formation energies were 0.5 eV off for Schottky and Frenkel pairs, nearly all in halides, and a like calculation of neutral oxygen vacancies was 0.8 eV off; those tests had no larger supercell."}, "notes": ["Charges from +1 to −1 were calculated, in a supercell of 64 atoms whose images lie 12.9 Å apart. There, at one mean-value k-point, away from Γ, VASP relaxed ten defect structures with PBEsol, and then, with r²SCAN+rVV10, the best at each charge that the defect held. A relaxation stops, often at its first step in the second functional, once it is predicted to gain under 4 meV more in the first or 8 meV in the second, and that gain is counted. One that runs out of steps may have up to 50 meV left. The size correction (after Kumagai and Oba) uses a static permittivity of 10.5.", "F₂ is taken as no richer than at 1000 K and 1 bar, and all else is at 0 K.", "Only the nearest neighbours are listed, so longer bonds may be left out.", "The remaining notes are on the crystal's structure and ground state.", "Without spin–orbit coupling, a narrow gap in r²SCAN+rVV10 of a compound of Sb, Te, Hg or Tl can be too wide as well as too narrow.", "With spin–orbit coupling a gap in r²SCAN+rVV10 is usually too narrow, so it needn't be nearer the real one than the gap without."], "caution": "The crystal's structure or ground state is in some doubt; see the notes after the results.", "structure": {"cell": {"a": 12.931}, "sites": [["Cd", "16e", 0.1254, 0.1254, 0.1254], ["Cd", "16e", 0.6201, 0.6201, 0.6201], ["Te", "4a", 0, 0, 0], ["Te", "24g", 0.5011, 0.25, 0.25], ["Se", "4b", 0.5, 0.5, 0.5]], "relaxed_in": "r²SCAN+rVV10", "starting_structure": "an ordered model of a disordered alloy, made by putting other elements into a structure from the Materials Project or the Crystallography Open Database and relaxing it with the learned potential PET-OMat"}, "values": {"host_band_gap_eV": 1.4, "stable_charges": [1, -1], "transition_levels": [{"charges": "+1/-1", "above_valence_band_eV": 1.12, "below_conduction_band_eV": 0.27}], "formation_energy_with_fermi_level_at_valence_band_top_eV": {"+1": 0.55, "-1": 2.8}, "formation_energy_with_fermi_level_in_mid_gap_eV": 1.24, "growth_for_these_energies": {"favours_the_defect": "most", "chemical_potentials_from_elements_at_0_K_eV": {"F": -3.79, "Se": -1.45}, "in_equilibrium_with": ["the phases into which the crystal would decompose, in its place", "elemental Cd", "solid CdTe from the Materials Project", "solid CdF₂ from the Materials Project"]}}, "ground_state": {"method": "r²SCAN+rVV10", "program": "our DFT code", "energy_above_hull_meV_per_atom": 7, "magnetic_order": "none"}, "notes_on_the_results": {"notes": ["Aligned by the mean electrostatic potential, HSE06's valence-band top lies 0.22 eV below r²SCAN+rVV10's, and its conduction-band bottom 0.20 eV above r²SCAN+rVV10's, whose gap is 0.97 eV with the supercell's settings. These values leave out spin–orbit coupling, which narrows the ground state's gap by 0.25 eV. Unless it is said below, a deep level stays put while those edges move, so its depth changes by that edge's shift.", "With r²SCAN+rVV10, VASP also relaxed the states that are stable or nearly so in a larger supercell, of 128 atoms whose images lie 18.3 Å apart, and corrected them likewise. That changed their energies by +0.03 eV at +1 and +0.04 eV at −1. The results include those changes, while the structures and any other state's energy are the first cell's. Counting from the valence-band top, the first cell alone gave (+1/−1) at 1.12 eV.", "The level (+1/−1) takes more than one electron at once (negative U), and there the charge 0 lies 0.26 eV higher by a hydrogen-like estimate.", "At a charge of +1, it has 3 Cd at 2.38 to 2.44 Å, where Se had 4 Cd at 2.69 Å (of which 1 Cd is now 4.32 Å away), and lies 0.7 Å off the site, and one Cd atom has moved 0.9 Å away from the defect's site. At a charge of −1, it has 3 Cd at 2.26 to 2.70 Å, where Se had 4 Cd at 2.69 Å (of which 1 Cd is now 3.36 Å away), and lies 1.2 Å off the site, and one Cd atom has moved 1.1 Å towards the defect's site.", "These energies put the crystal 7 meV per atom above its competing phases of other formulas, which is within the functional's error, so it is taken as level with them, which narrows the chemical potentials' range or fixes them.", "The remaining notes are on the crystal's structure and ground state.", "The ground state's band edges weren't searched for again with spin–orbit coupling, so its gap with that may be too wide."]}, "run_times": {"this_property": ["Our DFT code, r²SCAN single point, 2 runs (16 atoms): 13 s (16 k-points) and 24 s (4×4×4 k-mesh) on 4 vCPUs (AMD EPYC).", "Our DFT code, r²SCAN single point with band energies, 3 runs (16 atoms): from 15 s (16 k-points, bands at 2 k-points) to 37 s (16 k-points, bands at 22 k-points) on 4 vCPUs (AMD EPYC), summing to 67 s.", "Our DFT code, HSE06 single point with band energies (16 atoms, 3×3×3 k-mesh, bands at 1 k-point): 1.8 min on 16 vCPUs (AMD EPYC).", "Our DFT code, r²SCAN DFPT Γ-point phonons, permittivity and Born charges with their ground state (16 atoms, 4×4×4 k-mesh, 6×6×6 k-mesh for the density and further k-points of its own for the field's response): 3.1 min on 16 vCPUs (AMD EPYC).", "pydefect, finite-size charge corrections, 11 runs: 2 to 4 s each on 4 vCPUs, summing to 31 s.", "Its runs, timed or not, include those on the perfect crystal, and any on an element, but not those behind its hull of competing phases."]}}